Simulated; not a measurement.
{"film": "amorphous In–Ga oxide (In:Ga = 1:2)", "defect": "one added H", "series": "Added H atoms in amorphous In–Ga oxide (In:Ga = 1:2), from site to site", "method": "Plane-wave PAW DFT in our DFT code, at the one k-point (¼, ¼, ¼) and at the film's own fixed lattice. r²SCAN found the structures, with the middle of a smooth cutoff at 330 eV in the searches and then at 540 eV. HSE06, DD-PBE0 and HISS are single points at those structures, at 510 eV. DD-PBE0 has 1/ε∞ = 0.284 of exact exchange, by the film's calculated ε∞, and HISS is a double range-separated hybrid. An even number of electrons was relaxed without spin, and then tested for a lower magnetic state in r²SCAN, but in the hybrids only at saddles with a narrow gap. \"HSE06, relaxed\" is no single point, but has each structure converged again in HSE06. At each charge DFT relaxed starting structures about the site, and for a full shell that stayed there a learned potential proposed more. The lowest form at the site was taken, which needn't be the lowest in the cell. Where hops were searched, it then settled, step by step, into any lower minimum that it reaches with its electrons kept, either over less than 0.2 eV or, if that minimum is no hop away, by a way no higher than its lowest hop. Values are for the settled form unless they say otherwise. H was searched throughout one sphere, of radius 3.5 Å about an O, so its forms lie at different places. At +1 it's a hydroxyl. At −1 it was searched as H⁻ on metal, and separately as a hydroxyl beside two electrons that metals trap within 4.2 Å of the H, and a level takes the lower of those in each method unless it says otherwise. That second search mostly began by drawing two metals together as the O between them made way. It had no learned potential, hops or settling, so how fast its form arises is unknown, and charge 0 wasn't started from it. A hop moves an O or H by over 1.5 Å to another site, or changes what an H is bonded to. It keeps any trapped electrons at every minimum and saddle on its way, and in r²SCAN has a barrier back of at least 0.15 eV. Its barrier is r²SCAN's highest saddle over the start, with no zero-point energy or correction for images. Where it has several, those within 0.1 eV of that one were tested too, and some lower ones, as where its prefactor is large. Its rate adds the waiting time over any of them that lengthens the wait by a quarter or more in some method. An untested one may still be the slowest. A rate is along that one way, and counts no time in any minimum but the start. A hop's end may fall further. A single hop may be undone, so these aren't the activation energies of diffusion. Climbing-image nudged elastic bands (NEBs) ran towards the likeliest neighbouring minima. A saddle was sought at each hump, and any that converged was relaxed down both sides, until saddles, or NEBs with no hump, joined the two ends, or a few rounds had run. The lowest hops found are given, with each sort of end in turn. Rates are from harmonic transition-state theory with quantum modes and no thermal expansion, times Skodje and Truhlar's tunnelling factor for a parabolic barrier. A prefactor is one saddle's rate divided by exp(−barrier/kT), so it includes the zero-point energy, which the barrier leaves out. Every method's rate has r²SCAN's prefactor, in which any other mode within 15 cm⁻¹ of zero counts as 15. The modes are the whole cell's, at the lower cutoff. Structures and charges are r²SCAN's. In, Ga and Zn count as bonded to O within 2.65, 2.35 and 2.5 Å, and to H within 2.45, 2.2 and 2.25. A bond to O is broken or made if it passes that by 0.15 Å on both sides. Coordinates are in Å from the O, the vacant site, the H or the middle of two H.", "film's_making": "The film is modelled by 8 cubic, periodic and stoichiometric cells of 180 atoms, with no surface and no hydrogen of their own. A learned potential cooled each from a melt, at 10 K/ps from 1,900 to 700 K, at no pressure. r²SCAN relaxed the cells to zero pressure, though a cube keeps a shear stress of about 1 GPa, and aged them: it put a vacancy (neutral, and +2) or a proton at each O, or a hydride beside each metal atom, relaxed, undid that and relaxed again, and kept any form that was over 0.04 eV lower with no O–O or metal–metal bond. A wider search can still find lower ones. A sputtered or ALD film isn't made so, and its structure may differ.", "known_errors": "At 34 sites r²SCAN's search was repeated with twice the effort and another seed. Of their 50 lowest barriers, 37 stayed within 0.05 eV. The rest moved by a median of 24%, and three several-fold, mostly as the defect began in another form. At the full cutoff and with opposite finite differences, 12 hops' r²SCAN prefactors moved by 0.08 of a decade (root mean square; 20%), but the harmonic approximation itself wasn't tested. Converged again in cells eight times as large, in r²SCAN at the lower cutoff, 61 barriers moved by 0.10 eV (root mean square; 12% of their mean), and most where the defect rearranges the film widely. Nine more had saddles whose filled level lay over r²SCAN's conduction edge or within 0.3 eV of it, and at least four of those ionised. Even with their electrons kept at the defect, the nine fell by 25% on average (17% in HSE06 at those structures), and two by over 75%. At the same structures, 31 r²SCAN barriers differed in VASP by 0.05 eV (root mean square; 6%). Against the RPA at the same structures, 36 barriers of defects with H were on average 12% lower in r²SCAN, and 7 to 8% in HSE06 and DD-PBE0, while HISS's scattered by 12%. For 24 of bare vacancies, the root mean square difference was 5% in HSE06 and DD-PBE0, 10% in r²SCAN and 14% in HISS. ", "lab_check": "We found no measurement of single hops in a film, or of H⁻'s, so only H⁺'s long-range diffusion was tested. For H⁺ in crystalline In₂O₃, HSE06's diffusivity at 450 °C was 6 times the measured one, within our bar of 30 times, but its activation energy was 44% (0.21 eV) too high, which misses our bar of 25%. In amorphous InGaZnO₄, HSE06's diffusivity (a geometric mean of eight cells) was off from four measured ones by a factor of 12 (from the logarithms' root mean square), within the bar of 30, being about 12 times too low at 100 °C and 19 times too high at 400. Its activation energy was 54% (0.44 eV) over the slope through those four, which misses the bar of 25%, and the other methods' were 46 to 68% over. The search was widened after the first comparison, in which HSE06 had a factor of 14 and 61%. The four are from one study, by way of a later paper's figure, of films rich in H whose ratio we took to be 1:1:1, and don't lie on one line: deuterium's slope up to 200 °C is 0.89 eV, and H's from 300 °C is 1.29. In crystalline ZnO, where we set no bar as measured slopes disagree, HSE06's diffusivity at 300 °C was about 85 times two measured ones, which traps may lower. Models of films' anneals and transistors' drift that were built on like calculations have missed their tests against measurements.", "cell": {"atoms": "In24 Ga48 O108", "side_Å": 13.02, "film's_density_g/cm³": 5.82}, "site": "cell 1, site 140, an O that was chosen at random, apart from its cell's others", "charges": [{"charge": "+1", "start": {"hydrogen_is": "a hydroxyl", "hydrogen": [{"nearest_O_Å": 0.973, "next_O_Å": 1.97, "between_those_O_Å": 2.9, "nearest_O's_metals": "Ga at 1.92 Å (5 O), Ga at 2.04 Å (5 O)", "Bader_charge_e": 0.59}]}, "search": "18 relaxations at neighbouring places, 52 NEBs and 59 saddles", "hops": [{"hop": "the proton moves to another O", "saddles_on_the_way": 4, "H_moves_Å": [3.12], "film's_change": {"furthest_move": "Ga by 0.92 Å", "move_over_0.5_Å": "3 Ga and 3 O", "bonds_broken": "1 In–O and 3 Ga–O", "bonds_made": "1 In–O and 3 Ga–O"}, "saddle": {"its_unstable_mode_moves_most": "H", "hydrogen": [{"nearest_O_Å": 1.123, "next_O_Å": 1.36, "between_those_O_Å": 2.46, "nearest_O's_metals": "Ga at 2.00 Å (5 O), In at 2.21 Å (5 O), Ga at 2.26 Å (5 O)", "Bader_charge_e": 0.62}], "atoms_within_3.5_Å_of_the_moving_H_xyz": "H 0.00 0.00 0.00; O 0.43 -1.04 -0.05; O -0.80 1.09 -0.09; Ga -0.06 -0.95 -1.99; Ga 0.38 -0.69 2.18; O 1.18 0.49 -2.03; Ga -0.03 1.97 -1.61; O -1.50 -0.63 2.10; Ga -2.22 1.00 1.11; O 0.85 1.08 2.32; O -1.90 -0.37 -2.26; O 2.95 0.92 0.52; O -2.15 -2.31 -0.12; In 2.18 -2.38 -0.07; O 1.57 -2.08 2.07; O 1.50 2.94 -1.06; Ga 2.79 1.56 -1.39", "imaginary_wavenumber_cm⁻¹": 456}, "end": {"hydrogen_is": "a hydroxyl", "hydrogen": [{"nearest_O_Å": 0.976, "next_O_Å": 2.03, "between_those_O_Å": 2.5, "nearest_O's_metals": "Ga at 1.97 Å (5 O), In at 2.16 Å (5 O)", "Bader_charge_e": 0.61}]}, "end_over_the_start_eV": {"r²SCAN": 0.59, "HSE06": 0.7, "DD-PBE0": 0.73, "HISS": 0.88, "HSE06, relaxed": 0.69}, "barrier_eV": {"r²SCAN": 1.05, "HSE06": 1.23, "DD-PBE0": 1.29, "HISS": 1.49, "HSE06, relaxed": 1.23}, "barrier's_range_across_methods": {"eV": 0.45, "percent_of_their_mean": 36}, "zero-point_change_eV": -0.19, "rates": {"100 °C": {"prefactor_THz": 3400.0, "log10_of_the_rate_per_second": {"r²SCAN": 1.4, "HSE06": -1.1, "DD-PBE0": -1.9, "HISS": -4.7, "HSE06, relaxed": -1.1}, "range_in_decades": 6.1, "H's_rate_over_D's": 3.2}, "250 °C": {"prefactor_THz": 910.0, "log10_of_the_rate_per_second": {"r²SCAN": 4.9, "HSE06": 3.1, "DD-PBE0": 2.5, "HISS": 0.6, "HSE06, relaxed": 3.1}, "range_in_decades": 4.3, "H's_rate_over_D's": 2.4}, "400 °C": {"prefactor_THz": 460.0, "log10_of_the_rate_per_second": {"r²SCAN": 6.8, "HSE06": 5.5, "DD-PBE0": 5.0, "HISS": 3.5, "HSE06, relaxed": 5.5}, "range_in_decades": 3.4, "H's_rate_over_D's": 2.0}}}, {"hop": "the proton moves to another O", "saddles_on_the_way": 4, "H_moves_Å": [4.42], "film's_change": {"furthest_move": "Ga by 0.94 Å", "move_over_0.5_Å": "2 Ga and 4 O", "bonds_broken": "1 In–O and 3 Ga–O", "bonds_made": "1 In–O and 2 Ga–O"}, "saddle": {"its_unstable_mode_moves_most": "H", "hydrogen": [{"nearest_O_Å": 0.968, "next_O_Å": 2.07, "between_those_O_Å": 2.82, "nearest_O's_metals": "Ga at 1.99 Å (5 O), In at 2.12 Å (5 O)", "Bader_charge_e": 0.56}], "atoms_within_3.5_Å_of_the_moving_H_xyz": "H 0.00 0.00 0.00; O -0.81 0.42 0.31; O 1.99 0.28 0.46; Ga 1.56 1.01 -1.24; In -0.66 -0.75 2.07; Ga -2.02 0.14 -1.25; O 0.48 -2.24 0.97; O -1.35 -1.73 -1.27; O 1.24 -0.46 -2.26; O 0.42 2.46 -1.09; Ga 2.26 -1.58 0.92; Ga -0.35 -1.34 -2.90; O -2.46 1.97 -0.95; O -1.49 0.14 -2.97; Ga -1.21 3.10 -0.01; O -0.31 1.06 3.21", "imaginary_wavenumber_cm⁻¹": 272}, "end": {"hydrogen_is": "a hydroxyl", "hydrogen": [{"nearest_O_Å": 0.972, "next_O_Å": 1.84, "between_those_O_Å": 2.69, "nearest_O's_metals": "Ga at 1.97 Å (5 O), In at 2.08 Å (6 O)", "Bader_charge_e": 0.59}]}, "end_over_the_start_eV": {"r²SCAN": 0.79, "HSE06": 0.86, "DD-PBE0": 0.89, "HISS": 0.96, "HSE06, relaxed": 0.86}, "barrier_eV": {"r²SCAN": 1.06, "HSE06": 1.16, "DD-PBE0": 1.2, "HISS": 1.31, "HSE06, relaxed": 1.16}, "barrier's_range_across_methods": {"eV": 0.26, "percent_of_their_mean": 22}, "zero-point_change_eV": -0.06, "rates": {"100 °C": {"prefactor_THz": 100.0, "log10_of_the_rate_per_second": {"r²SCAN": -0.3, "HSE06": -1.7, "DD-PBE0": -2.2, "HISS": -3.8, "HSE06, relaxed": -1.6}, "range_in_decades": 3.5, "H's_rate_over_D's": 1.3}, "250 °C": {"prefactor_THz": 81.0, "log10_of_the_rate_per_second": {"r²SCAN": 3.7, "HSE06": 2.7, "DD-PBE0": 2.3, "HISS": 1.2, "HSE06, relaxed": 2.8}, "range_in_decades": 2.5, "H's_rate_over_D's": 1.2}, "400 °C": {"prefactor_THz": 74.0, "log10_of_the_rate_per_second": {"r²SCAN": 5.9, "HSE06": 5.2, "DD-PBE0": 4.9, "HISS": 4.0, "HSE06, relaxed": 5.2}, "range_in_decades": 1.9, "H's_rate_over_D's": 1.2}}}, {"hop": "the proton moves to another O", "saddles_on_the_way": 1, "H_moves_Å": [1.84], "film's_change": {"furthest_move": "O by 0.71 Å", "move_over_0.5_Å": "2 O", "bonds_broken": "2 Ga–O", "bonds_made": "1 In–O and 1 Ga–O"}, "saddle": {"its_unstable_mode_moves_most": "H", "hydrogen": [{"nearest_O_Å": 1.094, "next_O_Å": 1.43, "between_those_O_Å": 2.33, "nearest_O's_metals": "Ga at 1.94 Å (5 O), Ga at 1.95 Å (5 O), In at 2.24 Å (7 O)", "Bader_charge_e": 0.62}], "atoms_within_3.5_Å_of_the_moving_H_xyz": "H 0.00 0.00 0.00; O 0.17 0.97 -0.49; O 0.27 -0.50 1.32; Ga -0.11 1.41 1.39; Ga 1.97 0.51 -1.06; O -0.36 -2.31 -0.98; Ga -0.86 -1.25 2.51; O -1.81 0.98 2.09; O -1.44 0.13 -2.67; O 1.24 -0.15 -2.77; Ga -0.13 -1.46 -2.69; O 2.70 -1.28 -0.90; In -0.01 1.86 -2.53; O 3.05 0.86 0.41; Ga 1.50 -2.86 -0.74; O -2.23 -2.10 1.54; O 1.20 1.90 2.62", "imaginary_wavenumber_cm⁻¹": 641}, "end": {"hydrogen_is": "a hydroxyl", "hydrogen": [{"nearest_O_Å": 0.975, "next_O_Å": 2.19, "between_those_O_Å": 2.73, "nearest_O's_metals": "Ga at 1.96 Å (5 O), Ga at 2.01 Å (5 O), In at 2.23 Å (7 O)", "Bader_charge_e": 0.61}]}, "end_over_the_start_eV": {"r²SCAN": 1.16, "HSE06": 1.22, "DD-PBE0": 1.24, "HISS": 1.33, "HSE06, relaxed": 1.21}, "barrier_eV": {"r²SCAN": 1.33, "HSE06": 1.41, "DD-PBE0": 1.45, "HISS": 1.58, "HSE06, relaxed": 1.39}, "barrier's_range_across_methods": {"eV": 0.24, "percent_of_their_mean": 17}, "zero-point_change_eV": -0.13, "rates": {"100 °C": {"prefactor_THz": 1100.0, "log10_of_the_rate_per_second": {"r²SCAN": -3.0, "HSE06": -4.0, "DD-PBE0": -4.5, "HISS": -6.3, "HSE06, relaxed": -3.8}, "range_in_decades": 3.3, "H's_rate_over_D's": 3.0}, "250 °C": {"prefactor_THz": 420.0, "log10_of_the_rate_per_second": {"r²SCAN": 1.8, "HSE06": 1.1, "DD-PBE0": 0.7, "HISS": -0.6, "HSE06, relaxed": 1.2}, "range_in_decades": 2.4, "H's_rate_over_D's": 2.3}, "400 °C": {"prefactor_THz": 250.0, "log10_of_the_rate_per_second": {"r²SCAN": 4.4, "HSE06": 3.9, "DD-PBE0": 3.6, "HISS": 2.6, "HSE06, relaxed": 4.0}, "range_in_decades": 1.8, "H's_rate_over_D's": 2.0}}}]}, {"charge": "−1", "start": {"hydrogen_is": "H on metal", "hydrogen": [{"nearest_O_Å": 2.468, "its_metals": "In at 1.87 Å (5 O), In at 1.88 Å (5 O)", "Bader_charge_e": -0.46}]}, "search": "22 relaxations at neighbouring places, 15 NEBs and 18 saddles", "ionising": "It can give electrons to the conduction band, as it becomes a hydroxyl. In r²SCAN the lowest such way found has its top 1.34 eV over the start. That is only an upper bound, and has no rate, since the band lies well over its true edge at this k-point.", "hops": [{"hop": "H moves among the metals", "saddles_on_the_way": 1, "at_the_highest": "a rearrangement on the way", "H_moves_Å": [2.48], "film's_change": {"furthest_move": "Ga by 0.75 Å", "move_over_0.5_Å": "1 Ga and 1 O", "bonds_broken": "2 Ga–O"}, "saddle": {"its_unstable_mode_moves_most": "H", "hydrogen": [{"nearest_O_Å": 2.552, "its_metals": "In at 1.87 Å (5 O)", "Bader_charge_e": -0.46}], "atoms_within_3.5_Å_of_the_moving_H_xyz": "H 0.00 0.00 0.00; In -0.90 1.64 0.03; O -2.02 0.42 1.50; O -0.47 1.45 -2.07; In -1.39 -0.39 -2.16; Ga -0.65 -0.68 2.42; O -1.71 -1.83 -0.72; O 2.30 -1.29 -0.04; O 0.58 0.64 2.77; O 0.62 2.70 0.88; Ga 2.88 0.45 -0.31; O 2.29 1.48 -1.73; Ga -2.91 -1.38 0.82; Ga 1.68 2.03 2.23; O 0.73 -2.08 2.65; O -1.81 -2.06 2.15", "imaginary_wavenumber_cm⁻¹": 87}, "end": {"hydrogen_is": "H on metal", "hydrogen": [{"nearest_O_Å": 2.396, "its_metals": "Ga at 1.56 Å (4 O)", "Bader_charge_e": -0.42}]}, "end_over_the_start_eV": {"r²SCAN": 0.27, "HSE06": 0.27, "DD-PBE0": 0.26, "HISS": 0.2, "HSE06, relaxed": 0.27}, "barrier_eV": {"r²SCAN": 0.95, "HSE06": 0.96, "DD-PBE0": 0.97, "HISS": 1.01, "HSE06, relaxed": 0.96}, "barrier's_range_across_methods": {"eV": 0.06, "percent_of_their_mean": 6}, "zero-point_change_eV": -0.05, "rates": {"100 °C": {"prefactor_THz": 120.0, "log10_of_the_rate_per_second": {"r²SCAN": 1.2, "HSE06": 1.1, "DD-PBE0": 1.0, "HISS": 0.5, "HSE06, relaxed": 1.1}, "range_in_decades": 0.8, "H's_rate_over_D's": 1.4}, "250 °C": {"prefactor_THz": 99.0, "log10_of_the_rate_per_second": {"r²SCAN": 4.8, "HSE06": 4.7, "DD-PBE0": 4.7, "HISS": 4.3, "HSE06, relaxed": 4.7}, "range_in_decades": 0.5, "H's_rate_over_D's": 1.2}, "400 °C": {"prefactor_THz": 89.0, "log10_of_the_rate_per_second": {"r²SCAN": 6.8, "HSE06": 6.8, "DD-PBE0": 6.7, "HISS": 6.4, "HSE06, relaxed": 6.7}, "range_in_decades": 0.4, "H's_rate_over_D's": 1.2}}}, {"hop": "from H on metal to a hydroxyl", "saddles_on_the_way": 1, "H_moves_Å": [1.75], "film's_change": {"furthest_move": "O by 0.58 Å", "move_over_0.5_Å": "1 O", "bonds_broken": "1 In–O and 2 Ga–O"}, "saddle": {"its_unstable_mode_moves_most": "H", "hydrogen": [{"nearest_O_Å": 1.444, "next_O_Å": 2.75, "between_those_O_Å": 3.45, "nearest_O's_metals": "Ga at 1.83 Å (4 O), Ga at 1.89 Å (4 O)", "its_metals": "In at 1.84 Å (4 O)", "Bader_charge_e": -0.05}], "atoms_within_3.5_Å_of_the_moving_H_xyz": "H 0.00 0.00 0.00; O 0.77 0.41 1.15; In 0.47 -1.61 -0.76; In -2.13 0.32 -1.22; Ga 1.68 1.93 0.69; O -1.43 2.20 -0.81; Ga 0.94 -0.92 2.49; O 0.72 -2.48 1.44; O -2.92 -0.65 0.38; O -1.42 -2.76 -0.64; O 0.76 -1.04 -2.90; O 1.19 2.84 -0.83; Ga -0.01 2.34 -2.17", "imaginary_wavenumber_cm⁻¹": 1201}, "end": {"hydrogen_is": "a hydroxyl", "hydrogen": [{"nearest_O_Å": 0.98, "next_O_Å": 2.77, "between_those_O_Å": 3.43, "nearest_O's_metals": "Ga at 1.91 Å (4 O), Ga at 2.00 Å (4 O)", "Bader_charge_e": 0.53}], "trapped_electrons": {"of_the_highest_filled_level": "In with 4 O has 22% (and gains 0.79 e), In with 5 O has 10% (and gains 0.27 e)", "closest_of_those_metals": "In–In at 3.00 Å, against 3.98 in the perfect film"}}, "end_over_the_start_eV": {"r²SCAN": 0.5, "HSE06": 0.39, "DD-PBE0": 0.41, "HISS": 0.5, "HSE06, relaxed": 0.38}, "barrier_eV": {"r²SCAN": 1.19, "HSE06": 1.2, "DD-PBE0": 1.24, "HISS": 1.38, "HSE06, relaxed": 1.19}, "barrier's_range_across_methods": {"eV": 0.19, "percent_of_their_mean": 15}, "zero-point_change_eV": -0.08, "rates": {"100 °C": {"prefactor_THz": 3300.0, "log10_of_the_rate_per_second": {"r²SCAN": -0.5, "HSE06": -0.6, "DD-PBE0": -1.2, "HISS": -3.1, "HSE06, relaxed": -0.5}, "range_in_decades": 2.5, "H's_rate_over_D's": 3.7}, "250 °C": {"prefactor_THz": 1200.0, "log10_of_the_rate_per_second": {"r²SCAN": 3.6, "HSE06": 3.6, "DD-PBE0": 3.2, "HISS": 1.8, "HSE06, relaxed": 3.6}, "range_in_decades": 1.8, "H's_rate_over_D's": 2.2}, "400 °C": {"prefactor_THz": 850.0, "log10_of_the_rate_per_second": {"r²SCAN": 6.0, "HSE06": 6.0, "DD-PBE0": 5.7, "HISS": 4.6, "HSE06, relaxed": 6.0}, "range_in_decades": 1.4, "H's_rate_over_D's": 1.8}}}]}], "note_on_the_runs": "A run of rough relaxations has up to four, with the time of all and the steps of the longest.", "run_times": ["rough r²SCAN relaxations of a search, in our DFT code, 12 runs (181 atoms): 127 to 1,472 s each on 4 vCPUs (AMD EPYC, Intel Xeon).", "rough r²SCAN bands, with their saddles and descents, in our DFT code, 31 runs (181 atoms): 254 to 6,937 s each on 8 vCPUs (AMD EPYC, Intel Xeon).", "rough r²SCAN bands, with their saddles and descents, in our DFT code, 36 runs (181 atoms): 251 to 4,165 s each on 4 vCPUs (AMD EPYC, Intel Xeon).", "r²SCAN saddle search and single point, in our DFT code, 6 runs (181 atoms): 280 to 777 s each on 8 vCPUs (AMD EPYC, Intel Xeon).", "single points in HSE06, DD-PBE0, HISS, with the search for lower states, in our DFT code, 10 runs (181 atoms): 42 to 59 s each on one H100.", "HSE06 saddle search and single point, in our DFT code, 5 runs (181 atoms): 34 to 46 s each on one H100.", "r²SCAN relaxation and single point, in our DFT code, 5 runs (181 atoms): 168 to 602 s each on 8 vCPUs (AMD EPYC, Intel Xeon).", "HSE06 relaxation and single point, in our DFT code, 5 runs (181 atoms): 23 to 44 s each on one H100.", "the whole cell's rough r²SCAN force constants, by finite differences, in our DFT code, 7 runs (181 atoms): 206 to 291 s each on one H100."]}